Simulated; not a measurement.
{"formula": "Cu2BeSnS4", "space_group": "I-42m", "property": "band gap's change with temperature", "method": {"name": "the non-adiabatic theory of Allen, Heine and Cardona, with r²SCAN's electrons and harmonic phonons from displaced atoms in a supercell, and a learned potential's thermal expansion", "program": "VASP 6.6.1, with our DFT code for the Born charges, the electronic permittivity and the expansion's effect on the gap; UPET 0.3.1 for the learned potentials; phonopy 4.13.0 to test the phonons; and our own scripts for the force constants, the longest polar waves, Fröhlich's estimate and the expansion", "known_error": "In our tests on tetrahedral group IV, III–V and II–VI semiconductors, 12 slopes near 300 K were typically 12% off measurement, mostly too gentle, and 15 zero-point shifts 40% off (most against the values in Miglio et al., arXiv:2011.12765), mostly too large in size, but other crystals may err far more: in LiH the method missed nearly all of the gap's measured fall from 0 to 300 K."}, "notes": ["Each shift, and each change of the cell, is from the static crystal, whose atoms are at rest. A band edge's shift is positive upward in energy. The edges' wave vectors are the ground state's, and a real or warm crystal may order its valleys otherwise. Excitons, spin–orbit coupling and the phonons' anharmonicity are left out.", "The thermal expansion is by the quasi-harmonic approximation to first order, in the learned potential PET-OMAD, on a structure that the potential relaxed and DFT didn't. Its strains are put on the cell that is given, and DFT gives their effect on the gap.", "Such potentials' expansions are typically 10 to 20% off measurement, and sometimes far more, and they often err on which axis expands more.", "The phonons were calculated in one supercell, of 64 atoms and with one wave vector for its electrons, and interpolated to a mesh of 18×18×18, with a correction for longer polar waves.", "The interpolation has the atoms' dipoles but not their quadrupoles, which overstates the piezoelectric coupling to sound, and can steepen the gap's fall by a few hundredths of a meV/K.", "Fröhlich's binding, αħω, is what the field of the polar phonons alone would give a carrier at its band edge, and is only for comparison. Its mass is the square of the mean of √m over directions and over the edge's bands, a polar phonon's energy from the edge.", "The gap at 300 K is the ground state's gap without spin–orbit coupling plus the shift, so it has that gap's error.", "The remaining notes are on the crystal's structure and ground state.", "r²SCAN puts Cu's and Ag's filled d levels too high, so such a compound's gap is typically 0.6 to 1.1 eV too narrow, and can close."], "caution": "Some of these results are doubtful; see the notes after them.", "values": {"slope_at_300_K_meV_per_K": -0.16, "zero_point_shift_meV": -73, "shift_at_300_K_meV": -92, "change_from_0_to_300_K_meV": -19, "band_gap_at_300_K_in_r²SCAN_eV": 0.25, "by_vibrations_at_a_fixed_lattice": {"slope_at_300_K_meV_per_K": -0.12, "zero_point_shift_meV": -56, "shift_at_300_K_meV": -71}, "by_thermal_expansion": {"slope_at_300_K_meV_per_K": -0.04, "zero_point_shift_meV": -17, "shift_at_300_K_meV": -21}, "valence_edge_at_a_fixed_lattice": {"at": "Γ", "slope_at_300_K_meV_per_K": -0.03, "zero_point_shift_meV": 13, "shift_at_300_K_meV": 2}, "conduction_edge_at_a_fixed_lattice": {"at": "Γ", "slope_at_300_K_meV_per_K": -0.15, "zero_point_shift_meV": -43, "shift_at_300_K_meV": -68}, "frohlich_coupling": {"hole": 0.36, "electron": 0.19}, "frohlich_binding_meV": {"hole": 15, "electron": 8}, "frohlich_mass_m_e": {"hole": 0.65, "electron": 0.18}, "mean_electronic_permittivity": 8.9, "mean_static_permittivity": 11.4, "mean_polar_phonon_meV": 41, "mean_phonon_meV": 30, "rms_displacement_along_one_axis_pm": {"Be": {"0 K": 7.0, "300 K": 9.8}, "S": {"0 K": 4.9, "300 K": 8.8}, "Cu": {"0 K": 5.2, "300 K": 11.7}, "Sn": {"0 K": 3.8, "300 K": 8.6}}, "volume_change_in_a_learned_potential_percent": {"0 K": 0.77, "300 K": 1.22}, "axes_change_at_300_K_in_a_learned_potential_percent": {"a": 0.15, "c": 0.93}}, "structure": {"cell": {"a": 5.23, "c": 10.712}, "sites": [["Cu", "4d", 0, 0.5, 0.25], ["Be", "2a", 0, 0, 0], ["Sn", "2b", 0, 0, 0.5], ["S", "8i", 0.2243, 0.2243, 0.1255]], "relaxed_in": "r²SCAN", "starting_structure": "a calculated one, made by putting other elements into a structure from the Materials Project or the Crystallography Open Database and relaxing it with the learned potential PET-OMat"}, "ground_state": {"method": "r²SCAN", "program": "our DFT code", "energy_above_hull_meV_per_atom": 26, "band_gap_eV": 0.34, "band_gap_with_spin_orbit_eV": 0.33, "magnetic_order": "none"}, "notes_on_the_results": {"notes": ["A second learned potential, PET-MAD, gives its own expansion, likewise of a structure that it relaxed, which moves the gap by −20 meV at 0 K and −35 meV at 300 K, with a slope of −0.081 meV/K.", "Halving that mesh moves the shifts at 0 and 300 K by 5 and 2 meV, and the slope by 0.02 meV/K.", "The gap is narrower than any on which the supercell's one wave vector has been tested, so that may screen the vibrations wrongly.", "In VASP's runs for the vibrations, the gap between the wave vectors of the ground state's edges is 0.37 eV before any shift.", "The real gap of some compounds of Cu or divalent Sn widens with warming. If this is such a crystal, even the slope's sign may be wrong. After our tests, and with our DFT code, this method gave PbTe +0.03 meV/K in all and −0.08 at a fixed lattice, against a measured +0.3 to +0.5 (quoted in arXiv:1809.02643)."]}, "run_times": {"this_property": ["Our DFT code, r²SCAN single point, 8 runs (8 atoms, 245 k-points): 8 to 12 s each on 4 vCPUs, summing to 74 s.", "Our DFT code, r²SCAN DFPT permittivity and Born charges with their ground state (8 atoms, 245 k-points, further k-points of its own for the field's response): 51 s on 16 vCPUs (AMD EPYC).", "The learned potential PET-OMAD, relaxation, and quasi-harmonic phonons in supercells (8-atom unit cell): 2.4 min on 4 vCPUs (AMD EPYC).", "Our DFT code, r²SCAN single point with band energies, 7 runs (8 atoms, 147 k-points, bands at 40 k-points): 9 to 12 s each on 4 vCPUs, summing to 74 s.", "The learned potential PET-MAD, relaxation, and quasi-harmonic phonons in supercells (8-atom unit cell): 3.3 min on 4 vCPUs (AMD EPYC).", "Our DFT code, r²SCAN single point with band energies (8 atoms, 147 k-points, bands at 4 k-points): 8 s on 4 vCPUs (AMD EPYC)."]}}